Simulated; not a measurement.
{"formula": "TiRhSb", "space_group": "F-43m", "property": "orbital make-up of the electronic states", "method": {"name": "r²SCAN, with Löwdin's projections of the states", "program": "our DFT code", "known_error": "In our tests on 61 crystals, our DFT code and VASP agreed within 0.05 eV on a centre and 1 point on a share nine times in ten, but another choice of orbitals often changes a share by 10 to 60% of itself, and typically moves a centre by 0.1 eV, or by 0.3 for an early metal's d and 0.7 for a metal's p."}, "notes": ["Our DFT code projects the states on free atoms' orbitals, made orthogonal by Löwdin's method, and our own script averages over energy, so counts and shares are approximate.", "A shell's centre is the mean energy of the middle 80% of its filled states, over all its element's atoms, and its marks are the means around their 10% and 90% points. Its count includes its share of the bonds, so a formally empty shell has one too.", "Energies are from the valence-band top, and states are counted down to −12 eV, or −17 for Ti 3d, Sb 5s and Sb 5p. A shell may have gaps between its marks, so its centre is a mean and needn't be a level. Weight in a distant band can pull a mark far out, and the centre too.", "The shares of the highest filled and the lowest empty state are means over any states that are degenerate with them. Those within 0.3 eV can differ, since a flatter band nearby can outweigh that state.", "The rest of the states lies in shells that aren't named, such as most elements' outer s, or in no orbital, as between the atoms. Most metals' empty p shells aren't projected on, so their neighbours' counts and shares take in part of that weight.", "These states are calculated without spin–orbit coupling, which would split Sb 5p."], "caution": "The crystal's structure or ground state is in some doubt; see the notes after the results.", "values": {"filled_shells": {"Ti 3d": {"electrons_per_atom": 2.8, "centre_eV": -1.72, "lower_mark_eV": -4.6, "upper_mark_eV": -0.4}, "Rh 4d": {"electrons_per_atom": 8.4, "centre_eV": -2.98, "lower_mark_eV": -4.6, "upper_mark_eV": -1.4}, "Sb 5s": {"electrons_per_atom": 1.5, "centre_eV": -10.05, "lower_mark_eV": -10.7, "upper_mark_eV": -6.3}, "Sb 5p": {"electrons_per_atom": 3.7, "centre_eV": -3.44, "lower_mark_eV": -5.3, "upper_mark_eV": -0.8}}, "shares_within_0.3_eV_of_the_valence_band_top_percent": {"Ti 3d": 79, "Sb 5p": 11, "Rh 4d": 5, "the rest": 6}, "shares_within_0.3_eV_of_the_conduction_band_bottom_percent": {"Ti 3d": 82, "Rh 4d": 11, "Sb 5p": 5, "the rest": 2}, "shares_of_the_highest_filled_state_percent": {"Ti 3d": 89, "Sb 5p": 4, "the rest": 6}, "shares_of_the_lowest_empty_state_percent": {"Ti 3d": 98, "the rest": 2}}, "structure": {"cell": {"a": 6.105}, "sites": [["Ti", "4a", 0, 0, 0], ["Rh", "4c", 0.25, 0.25, 0.25], ["Sb", "4b", 0.5, 0.5, 0.5]], "relaxed_in": "r²SCAN", "starting_structure": "a calculated one from the Materials Cloud three-dimensional crystals database, as copied in the data set Massive Atomic Diversity"}, "ground_state": {"method": "r²SCAN", "program": "our DFT code", "energy_above_hull_meV_per_atom": 0, "magnetic_order": "none"}, "notes_on_the_results": {"notes": ["The remaining notes are on the crystal's structure and ground state.", "Without spin–orbit coupling, a narrow gap in r²SCAN of a compound of Sb, Te, Hg or Tl can be too wide as well as too narrow."]}, "run_times": {"this_property": ["Our DFT code, r²SCAN single point with density of states (3 atoms, 8×8×8 k-mesh, 16×16×16 k-mesh for the density of states): 5 s on 4 vCPUs (AMD EPYC)."]}}